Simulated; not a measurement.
{"formula": "C18H17NO3S", "space_group": "P-1", "property": "Bader charges", "method": {"name": "r²SCAN+rVV10, with Bader's analysis of the density", "program": "our DFT code", "known_error": "In our tests on over 100 crystals, our DFT code's and VASP's mean charges of an element differed by 0.01 e in the median, and by about 0.3 e at most, in perchlorates, where our DFT code's match a calculation with all the electrons."}, "notes": ["Sites are numbered by element in the order of the structure's list, and are given only where an element's atoms differ by 0.05 e or more.", "A Bader charge is not an oxidation state: in a salt it's usually smaller, and in an alloy it also counts how the atoms share the space.", "Our own script averages the atoms' charges, and gives any maximum of the density on a bond between two like atoms of a non-metal or metalloid to those atoms.", "The remaining notes are on the crystal's structure and ground state.", "In a crystal of molecules, the gap in r²SCAN+rVV10 was typically 35 to 45% narrower than by G₀W₀ in our tests."], "structure": {"cell": {"a": 6.876, "b": 10.578, "c": 10.65, "alpha": 91.03, "beta": 99.9, "gamma": 107.06}, "sites": [["C", "2i", 0.008, 0.2199, 0.2094], ["C", "2i", 0.0428, 0.3703, 0.3927], ["C", "2i", 0.0304, 0.8703, 0.357], ["C", "2i", 0.0823, 0.7146, 0.1605], ["C", "2i", 0.0723, 0.7429, 0.6874], ["C", "2i", 0.1017, 0.3209, 0.7945], ["C", "2i", 0.1298, 0.2418, 0.6948], ["C", "2i", 0.2004, 0.3031, 0.1899], ["C", "2i", 0.2345, 0.4478, 0.3741], ["C", "2i", 0.2134, 0.9068, 0.3096], ["C", "2i", 0.2384, 0.5216, 0.926], ["C", "2i", 0.2403, 0.0073, 0.8963], ["C", "2i", 0.2428, 0.8316, 0.2091], ["C", "2i", 0.3129, 0.4143, 0.2704], ["C", "2i", 0.3504, 0.2018, 0.5613], ["C", "2i", 0.4299, 0.0156, 0.846], ["C", "2i", 0.4322, 0.8635, 0.1574], ["C", "2i", 0.4588, 0.8885, 0.8055], ["H", "2i", 0.0265, 0.0993, 0.0654], ["H", "2i", 0.0151, 0.9288, 0.4369], ["H", "2i", 0.0234, 0.605, 0.5283], ["H", "2i", 0.1034, 0.6538, 0.0843], ["H", "2i", 0.1147, 0.5617, 0.8825], ["H", "2i", 0.2041, 0.4777, 1.015], ["H", "2i", 0.2609, 0.2762, 0.1091], ["H", "2i", 0.2483, 0.1995, 0.4698], ["H", "2i", 0.3213, 0.5333, 0.4392], ["H", "2i", 0.3302, 0.1011, 0.5916], ["H", "2i", 0.3375, 0.9908, 0.3579], ["H", "2i", 0.3853, 0.6005, 0.9472], ["H", "2i", 0.3804, 0.1006, 0.1981], ["H", "2i", 0.4092, 0.8121, 0.8705], ["H", "2i", 0.4608, 0.4752, 0.2524], ["H", "2i", 0.47, 0.7799, 0.1183], ["H", "2i", 0.5102, 0.2465, 0.5516], ["O", "2i", 0.226, 0.0997, 0.9639], ["O", "2i", 0.2666, 0.4281, 0.8391], ["O", "2i", 0.3135, 0.2839, 0.6565], ["N", "2i", 0.0758, 0.8927, 0.8772], ["S", "2i", 0.3102, 0.8277, 0.647]], "relaxed_in": "r²SCAN+rVV10", "starting_structure": "a measured one from the Crystallography Open Database"}, "values": {"mean_charges_e": {"C": 0.19, "H": 0.08, "O": -1.18, "N": -1.31, "S": 0.07}, "charges_of_unlike_sites_e": {"C1": 0.39, "C2": -0.02, "C3": -0.02, "C4": -0.01, "C5": -0.17, "C6": 0.55, "C7": 0.57, "C8": -0.06, "C9": -0.03, "C10": -0.02, "C11": 0.46, "C12": 1.43, "C13": 0.02, "C14": -0.04, "C15": 0.43, "C16": -0.01, "C17": -0.03, "C18": -0.08, "H1": 0.49, "H2": 0.05, "H3": 0.05, "H4": 0.04, "H5": 0.04, "H6": 0.04, "H7": 0.08, "H8": 0.04, "H9": 0.05, "H10": 0.05, "H11": 0.04, "H12": 0.04, "H13": 0.09, "H14": 0.06, "H15": 0.11, "H16": 0.08, "H17": 0.06, "O1": -1.24, "O2": -1.16, "O3": -1.15}, "mean_basin_volumes_Å3": {"C": 9.8, "H": 5.9, "O": 14.7, "N": 13.6, "S": 25.8}}, "ground_state": {"method": "r²SCAN+rVV10", "program": "our DFT code", "energy_above_hull_meV_per_atom": 216, "magnetic_order": "none"}, "notes_on_the_results": {"notes": ["The remaining notes are on the crystal's structure and ground state.", "Its volume ends 6% smaller than in the measured structure from which it began. The calculation leaves out thermal and zero-point expansion."]}, "run_times": {"this_property": ["Our DFT code, r²SCAN+rVV10 single point with Bader charges (80 atoms, 60 k-points): 42 s on 16 vCPUs (AMD EPYC)."]}}